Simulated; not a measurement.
{"formula": "La4Ag2S", "space_group": "C2/m", "property": "plasma frequency and Fermi velocity", "method": {"name": "r²SCAN", "program": "The DFT code and BoltzTraP2 26.3.1", "known_error": "In our tests on 28 metals, its plasma frequencies missed the measured ones by 13% in the median and were mostly too high, most of all in the magnets Fe and FeSn, at 1.7 and 2.6 times the measured."}, "notes": ["BoltzTraP2 interpolated the bands from 765 irreducible k-points. The sums over the Fermi surface are at 300 K, without spin–orbit coupling. The plasma frequency is Drude's, unscreened. All electrons are taken to have one mean free path λ, which isn't calculated. Correlations that make electrons heavier are left out.", "These are the figures of the magnetic order that is given, and can change much with that order."], "caution": "The crystal's structure or ground state is in some doubt; see the notes after the results.", "values": {"plasma_frequency_eV": 2.28, "rms_fermi_velocity_1e5_m_per_s": 2.7, "resistivity_times_mean_free_path_1e-16_ohm_m2": 27.6, "lowest_plasma_frequency_eV": 1.75, "highest_plasma_frequency_eV": 2.72, "resistivity_times_mean_free_path_along_best_axis_1e-16_ohm_m2": 19.9, "resistivity_times_mean_free_path_along_worst_axis_1e-16_ohm_m2": 43.9, "spin_polarisation_of_current_percent": -4}, "structure": {"cell": {"a": 13.794, "b": 4.179, "c": 8.94, "beta": 124.86}, "sites": [["La", "4i", 0.0948, 0, 0.3871], ["La", "4i", 0.3351, 0, 0.9251], ["Ag", "4i", 0.3827, 0, 0.3244], ["S", "2a", 0, 0, 0]], "relaxed_in": "r²SCAN", "starting_structure": "a calculated one from the Alexandria database"}, "ground_state": {"method": "r²SCAN", "program": "dft", "energy_above_hull_meV_per_atom": 45, "magnetic_order": "ferromagnetic", "kind_of_order_is_decided_in_this_method": false}, "notes_on_the_results": {"notes": ["The plasma frequency is 2.72 eV along b, 2.26 at 14° from a and 1.75 at 14° from the normal to the ab plane, with a root mean square of 2.28.", "The resistivity times λ is 19.9 × 10⁻¹⁶ Ω m² along b, 28.1 at 15° from a and 43.9 at 15° from the normal to the ab plane, with a harmonic mean of 27.6.", "The mean plasma frequency is 1.58 eV for the majority spin and 1.65 eV for the minority spin, which add in squares. In these sums the two spins have 0.34 and 0.48 states per eV and atom, with root-mean-square velocities of 2.90 and 2.55 × 10⁵ m/s. With one relaxation time, the current's spin polarisation is 4%, in favour of the minority spin.", "The remaining notes are on the crystal's structure and ground state.", "The magnetic order is undecided, since a rougher run with opposed spins, which are slight within the atomic spheres, ended near or below parallel spins and wasn't followed up. DFT often gives a metal weak moments that the real one lacks, so this one's may not be real."]}, "run_times": {"this_property": ["r²SCAN single point with band energies, 5 runs (7 atoms, 450 k-points, spin-polarised): from 43 s (bands at 111 k-points) to 64 s (bands at 765 k-points) on 16 vCPUs (AMD EPYC), summing to 4.2 min.", "BoltzTraP2, band interpolation and Boltzmann transport, 3 runs (7 atoms): from 6 s (11 bands, 111 irreducible k-points) to 10 s (12 bands, 765 irreducible k-points) on 4 vCPUs (Intel Xeon), summing to 22 s.", "Together these used 69 vCPU-minutes."]}}